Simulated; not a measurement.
{"formula": "MnTe6O13", "space_group": "R-3", "property": "band gap and magnetic moments under pressure", "method": {"name": "r²SCAN+U (U = 1.7 eV on Mn), from cells of slightly less and more volume with the shape and atoms relaxed, at 0 K", "program": "dft", "known_error": "In our tests of r²SCAN on nine mostly stiff crystals without moments, the gap's dE/d ln V was on average 1.0 eV from the measured one and its dE/dP 7 meV per GPa, though a soft crystal's error per GPa can be many times that, and those tests say nothing of a magnet's slopes."}, "notes": ["The slopes leave out spin–orbit coupling, which can change them.", "The remaining notes are on the crystal's structure and ground state.", "In our tests on oxides of divalent Mn or Ni, the gap in r²SCAN with a U was mostly too narrow, by up to 1.8 eV.", "r²SCAN+U can choose the wrong magnetic order, or give one to a crystal that really has none."], "values": {"gap_slope_with_pressure_meV_per_GPa": -27.6, "gap_slope_with_log_volume_eV": 1.16, "least_direct_gap_slope_with_log_volume_eV": 1.13, "log_moment_slope_with_log_volume": 0.04, "hydrostatic_bulk_modulus_GPa": 42.0}, "structure": {"cell": {"a": 10.28, "c": 19.419}, "sites": [["Mn", "6c", 0, 0, 0.2435], ["Te", "18f", 0.0604, 0.231, 0.9083], ["Te", "18f", 0.0839, 0.2372, 0.4032], ["O", "6c", 0, 0, 0.4098], ["O", "18f", -0.0006, 0.7481, 0.4461], ["O", "18f", 0.0492, 0.1962, 0.8141], ["O", "18f", 0.0537, 0.1816, 0.0711], ["O", "18f", 0.0884, 0.8819, 0.3077]], "relaxed_in": "r²SCAN+U (U = 1.7 eV on Mn)", "starting_structure": "a measured one from the Crystallography Open Database"}, "ground_state": {"method": "r²SCAN+U", "program": "dft", "energy_above_hull_meV_per_atom": 0, "band_gap_eV": 2.68, "band_gap_with_spin_orbit_eV": 2.64, "magnetic_order": "antiferromagnetic"}, "notes_on_the_results": {"notes": ["With 2% less and more volume (steps of 0.02 in ln V), and the shape and atoms relaxed, in the same magnetic order, the pressure changes by +0.90 and −0.78 GPa, which is a bulk modulus of 42.0 GPa. Each 1% of volume changes a by 0.32% and c by 0.36%.", "The r²SCAN+U gap changes by −20 meV when squeezed and by +26 meV when stretched, so dE/d ln V is 1.16 eV and dE/dP is −27.6 meV per GPa.", "The least direct gap changes by −20 meV when squeezed and by +25 meV when stretched, so its dE/d ln V is 1.13 eV and its dE/dP is −27.0 meV per GPa.", "The integral of the spin density's size, which is 0.25 μB per atom, changes by −0.08% when squeezed and by +0.07% when stretched, so d ln m/d ln V is 0.04."]}, "run_times": {"this_property": ["r²SCAN+U relaxation in a fixed cell, 5 runs (40 atoms, 81 k-points, spin-polarised): from 2.2 min (5 steps) to 4.8 min (8 steps) on 16 vCPUs (AMD EPYC), summing to 16 min.", "r²SCAN+U single point with band energies, 3 runs (40 atoms, 81 k-points, bands at 34 k-points, spin-polarised): 80 to 89 s each on 16 vCPUs (AMD EPYC), summing to 4.2 min.", "Together these used 5.3 vCPU-hours."]}}